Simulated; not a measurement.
{"material": "amorphous Si₀.₇P₀.₃O₂.₁₅ on 4H-SiC", "family": "amorphous insulators on GaN and silicon carbide", "design": {"channel": "4H-SiC", "host": "Si", "guest": "P", "share": 0.3, "nitrogen": 0}, "what": "one cell of amorphous Si₀.₇P₀.₃O₂.₁₅", "formula": "O73P10Si24", "method": "Quenched from the melt with the learned potential PET-MAD, which also gave the vibrations, and relaxed with its cell in r²SCAN (our DFT code). The gap with vibrations is from one snapshot, so its difference from the gap at rest is noisy. A gap is at Γ. It passes over one filled level for every 20 anions, and up to as many empty ones that are spread over fewer than ten atoms. The optical permittivity is from r²SCAN in VASP.", "check_against_measurements": {"summary": "Barriers for holes were compared with 18 photoemission values from three groups, mostly of simple oxides on GaN. A change of insulator within one group's values was 0.63 eV off, against 1.03 eV for predicting no change, but among the metal oxides alone it was hardly better than predicting no change. Barriers for electrons failed the same check (1.6 eV off, no better than no change), and oxynitrides, the interface's own dipole and the other properties are unchecked.", "properties": {"barrier for holes": {"bar": "missed, with an error in a change of 0.63 eV, where 0.5 was allowed and predicting no change gives 1.03", "least_change_taken_as_resolved": "0.65 eV"}}, "failed": {"barrier for electrons": "an error in a change of 1.63 eV, against a bar of 0.50 and 1.60 for predicting no change"}}, "known_limit": "Against 12 measured cases on GaN and SiC, ten of this method's conduction edges were within about 0.8 eV, as often high as low. MgO's was about 3 eV too low, and that of an oxide of Al and Ti 1.5 eV too high. So a change in the barrier for electrons between insulators was no better than predicting none.", "caveats": ["By our own rule, a cell is partly crystallised if its cations' strongest Bragg peak is over half a perfect crystal's. Glassy ones have 0.15 to 0.4 of it, and some lie between.", "The hybrid's gaps of these glasses can miss those of real films by about 2 eV either way. Silica's is 9.9 eV against a measured 8.9 (Afanas'ev and Stesmans, 2000), and MgO's barriers on GaN are 2.3 eV for holes and 0.1 for electrons, against a measured 1.2 and 2.8 (Supardan and colleagues, 2019)."], "quench_ps": 13.8, "partly_crystallised": false, "density_g_cm3": 2.253, "optical_permittivity_zz": 2.146, "gap_ev": {"r2scan": 5.576, "hse06": 6.711, "dielectric_dependent_pbe0": 9.725, "dielectric_dependent_pbe0_with_vibrations": 9.609}, "cations": {"P": {"anions_around": 4.0, "median_bond_angstrom": 1.567}, "Si": {"anions_around": 3.958, "median_bond_angstrom": 1.615}}, "largest_force_left_ev_angstrom": 0.025, "structure_from_learned_potential": {"lattice_angstrom": [[11.683, 0.0, 0.0], [0.0, 11.683, 0.0], [0.0, 0.0, 11.683]], "sites_fractional": [["O", 0.132, 0.7975, 0.9792], ["O", 0.6547, 0.8479, 0.84], ["O", 0.7279, 0.7741, 0.0351], ["O", 0.2994, 0.9829, 0.6913], ["O", 0.8255, 0.6683, 0.2198], ["O", 0.4206, 0.8058, 0.272], ["O", 0.8027, 0.8961, 0.2563], ["O", 0.7084, 0.4701, 0.668], ["Si", 0.2663, 0.6297, 0.6302], ["O", 0.2471, 0.1222, 0.0943], ["Si", 0.4582, 0.6911, 0.0236], ["O", 0.1029, 0.4062, 0.3328], ["O", 0.6504, 0.9778, 0.9966], ["Si", 0.9331, 0.1838, 0.9054], ["Si", 0.1941, 0.0381, 0.7608], ["O", 0.8947, 0.475, 0.3033], ["P", 0.2518, 0.8346, 0.0324], ["O", 0.9458, 0.9036, 0.9312], ["O", 0.5432, 0.4521, 0.5276], ["O", 0.353, 0.5771, 0.54], ["P", 0.5947, 0.4226, 0.6493], ["Si", 0.5107, 0.7009, 0.2733], ["Si", 0.7552, 0.0083, 0.3212], ["O", 0.8482, 0.489, 0.0842], ["O", 0.1224, 0.3933, 0.8248], ["O", 0.0479, 0.1422, 0.9725], ["Si", 0.3088, 0.8849, 0.2755], ["O", 0.6621, 0.1862, 0.0361], ["O", 0.5026, 0.6449, 0.1454], ["O", 0.9741, 0.3262, 0.173], ["P", 0.1625, 0.7659, 0.4483], ["O", 0.2607, 0.5118, 0.9462], ["O", 0.9617, 0.5308, 0.7429], ["O", 0.8716, 0.9252, 0.5648], ["Si", 0.7347, 0.9563, 0.5665], ["O", 0.497, 0.4671, 0.7345], ["P", 0.6471, 0.8464, 0.974], ["O", 0.2363, 0.1223, 0.8622], ["O", 0.021, 0.7354, 0.8142], ["P", 0.9638, 0.1593, 0.41], ["O", 0.3038, 0.9298, 0.9707], ["O", 0.3208, 0.2531, 0.261], ["O", 0.652, 0.2908, 0.2176], ["Si", 0.9442, 0.3954, 0.0544], ["Si", 0.9275, 0.6649, 0.7341], ["P", 0.9875, 0.3777, 0.2984], ["P", 0.046, 0.8477, 0.884], ["O", 0.2266, 0.8547, 0.1634], ["O", 0.4472, 0.902, 0.5249], ["O", 0.8273, 0.0984, 0.9194], ["Si", 0.0727, 0.4542, 0.7088], ["O", 0.0769, 0.1248, 0.3712], ["Si", 0.4716, 0.5992, 0.7805], ["Si", 0.1843, 0.169, 0.9816], ["O", 0.7058, 0.0779, 0.6284], ["O", 0.4781, 0.4012, 0.2371], ["O", 0.8335, 0.754, 0.4226], ["O", 0.6797, 0.8446, 0.6268], ["O", 0.5865, 0.4221, 0.0505], ["O", 0.9015, 0.3081, 0.9589], ["O", 0.5928, 0.2874, 0.6578], ["O", 0.1652, 0.54, 0.6554], ["Si", 0.6919, 0.0976, 0.9376], ["P", 0.5987, 0.4056, 0.1729], ["O", 0.06, 0.463, 0.0145], ["O", 0.9481, 0.7076, 0.6056], ["O", 0.1516, 0.6593, 0.3844], ["O", 0.5699, 0.6769, 0.7212], ["O", 0.4837, 0.6086, 0.9173], ["O", 0.6767, 0.4963, 0.2366], ["P", 0.1704, 0.4268, 0.9459], ["Si", 0.0208, 0.2071, 0.6534], ["O", 0.3462, 0.6484, 0.7424], ["O", 0.0495, 0.8382, 0.4643], ["O", 0.9451, 0.1636, 0.5434], ["O", 0.4815, 0.6019, 0.3647], ["O", 0.205, 0.3072, 0.9947], ["O", 0.3621, 0.4063, 0.4046], ["O", 0.7964, 0.6934, 0.7649], ["Si", 0.6098, 0.1689, 0.1615], ["O", 0.6221, 0.1328, 0.8244], ["O", 0.0501, 0.3417, 0.6305], ["Si", 0.6046, 0.1517, 0.6893], ["O", 0.1195, 0.9261, 0.8022], ["Si", 0.6785, 0.7593, 0.7353], ["O", 0.3217, 0.721, 0.0318], ["O", 0.4814, 0.099, 0.6541], ["O", 0.67, 0.0728, 0.2372], ["O", 0.947, 0.1988, 0.769], ["O", 0.69, 0.9692, 0.4365], ["Si", 0.9231, 0.8058, 0.5133], ["Si", 0.8097, 0.5342, 0.2088], ["Si", 0.4375, 0.5126, 0.4579], ["Si", 0.7721, 0.7676, 0.2983], ["O", 0.4972, 0.2336, 0.3845], ["P", 0.4192, 0.3139, 0.3281], ["O", 0.126, 0.1181, 0.6695], ["O", 0.3378, 0.0193, 0.2709], ["O", 0.2118, 0.7481, 0.5752], ["O", 0.6355, 0.7497, 0.3043], ["O", 0.8614, 0.0891, 0.3617], ["O", 0.9238, 0.285, 0.3751], ["Si", 0.4114, 0.9887, 0.6144], ["O", 0.5185, 0.8157, 0.9988], ["Si", 0.3445, 0.1316, 0.1914], ["O", 0.2391, 0.861, 0.3931], ["O", 0.4745, 0.1461, 0.145]]}, "structure_after_r2scan": {"lattice_angstrom": [[11.498, -0.047, -0.685], [-0.047, 11.722, 0.236], [-0.685, 0.236, 11.813]], "sites_fractional": [["O", 0.1295, 0.8504, 0.9904], ["O", 0.6436, 0.836, 0.8325], ["O", 0.7453, 0.7439, 0.0176], ["O", 0.2892, 0.0449, 0.7005], ["O", 0.8321, 0.6637, 0.2289], ["O", 0.433, 0.7974, 0.3055], ["O", 0.7945, 0.8873, 0.2591], ["O", 0.729, 0.4367, 0.7094], ["Si", 0.2669, 0.6085, 0.6108], ["O", 0.2194, 0.1269, 0.1128], ["Si", 0.4559, 0.6981, 0.0145], ["O", 0.12, 0.3789, 0.3463], ["O", 0.6923, 0.9562, 0.9902], ["Si", 0.9117, 0.2143, 0.8976], ["Si", 0.1811, 0.0671, 0.7701], ["O", 0.9167, 0.468, 0.2934], ["P", 0.2634, 0.8529, 0.0398], ["O", 0.9387, 0.9348, 0.888], ["O", 0.5575, 0.4642, 0.5554], ["O", 0.3401, 0.5528, 0.5199], ["P", 0.6068, 0.4096, 0.6756], ["Si", 0.5088, 0.6886, 0.2779], ["Si", 0.742, 0.9979, 0.3124], ["O", 0.8602, 0.5084, 0.0759], ["O", 0.1357, 0.4049, 0.8266], ["O", 0.0364, 0.1715, 0.9605], ["Si", 0.3184, 0.8747, 0.2852], ["O", 0.6071, 0.1555, 0.0031], ["O", 0.4794, 0.6512, 0.1463], ["O", 0.9926, 0.3382, 0.1583], ["P", 0.1532, 0.7706, 0.4378], ["O", 0.2775, 0.5211, 0.9614], ["O", 0.9728, 0.5493, 0.7528], ["O", 0.8694, 0.9303, 0.5588], ["Si", 0.7286, 0.9556, 0.5548], ["O", 0.5164, 0.4527, 0.7568], ["P", 0.6626, 0.8293, 0.9657], ["O", 0.2285, 0.1344, 0.8826], ["O", 0.0293, 0.7497, 0.8348], ["P", 0.9504, 0.1546, 0.4162], ["O", 0.3277, 0.957, 0.0152], ["O", 0.3386, 0.2373, 0.2785], ["O", 0.654, 0.2756, 0.1817], ["Si", 0.9529, 0.4175, 0.0423], ["Si", 0.9376, 0.6819, 0.7428], ["P", 0.0028, 0.3662, 0.2894], ["P", 0.0459, 0.8742, 0.8757], ["O", 0.2452, 0.8304, 0.168], ["O", 0.4225, 0.8583, 0.6603], ["O", 0.8137, 0.1339, 0.9418], ["Si", 0.0673, 0.4649, 0.7101], ["O", 0.0671, 0.1077, 0.4212], ["Si", 0.4848, 0.588, 0.7824], ["Si", 0.1751, 0.1851, 0.9903], ["O", 0.7045, 0.0782, 0.6079], ["O", 0.4927, 0.3891, 0.2379], ["O", 0.8417, 0.7478, 0.4319], ["O", 0.6732, 0.8476, 0.6192], ["O", 0.5544, 0.4253, 0.0405], ["O", 0.8959, 0.3423, 0.9404], ["O", 0.5849, 0.2762, 0.6634], ["O", 0.156, 0.5317, 0.6366], ["Si", 0.6848, 0.0831, 0.9294], ["P", 0.5962, 0.396, 0.1583], ["O", 0.0711, 0.4793, 0.0049], ["O", 0.9701, 0.7306, 0.6225], ["O", 0.1164, 0.6782, 0.3629], ["O", 0.5797, 0.6591, 0.7161], ["O", 0.4898, 0.6205, 0.9143], ["O", 0.691, 0.4801, 0.2167], ["P", 0.1825, 0.4389, 0.9513], ["Si", 0.9786, 0.2264, 0.6561], ["O", 0.3533, 0.6169, 0.7267], ["O", 0.0528, 0.8519, 0.4658], ["O", 0.9108, 0.1875, 0.534], ["O", 0.4865, 0.5851, 0.3666], ["O", 0.2136, 0.3186, 0.008], ["O", 0.3961, 0.3824, 0.4102], ["O", 0.8042, 0.7059, 0.7582], ["Si", 0.5912, 0.1569, 0.1349], ["O", 0.6225, 0.0911, 0.8007], ["O", 0.0126, 0.3593, 0.6389], ["Si", 0.603, 0.1376, 0.6696], ["O", 0.1276, 0.9389, 0.7963], ["Si", 0.6749, 0.7601, 0.7284], ["O", 0.3191, 0.7439, 0.9975], ["O", 0.4787, 0.0853, 0.6155], ["O", 0.6566, 0.0574, 0.2125], ["O", 0.8992, 0.2131, 0.7599], ["O", 0.6754, 0.9606, 0.4214], ["Si", 0.9316, 0.8171, 0.5181], ["Si", 0.8217, 0.5332, 0.1996], ["Si", 0.4456, 0.5011, 0.4641], ["Si", 0.7777, 0.7562, 0.3029], ["O", 0.5445, 0.2247, 0.385], ["P", 0.4506, 0.2996, 0.3331], ["O", 0.0895, 0.1442, 0.6891], ["O", 0.3479, 0.0084, 0.275], ["O", 0.2173, 0.7324, 0.5583], ["O", 0.642, 0.7267, 0.3033], ["O", 0.8483, 0.0815, 0.3594], ["O", 0.9253, 0.2677, 0.3391], ["Si", 0.3982, 0.9849, 0.659], ["O", 0.5362, 0.8147, 0.0036], ["Si", 0.3385, 0.1254, 0.1987], ["O", 0.2408, 0.8594, 0.3906], ["O", 0.4531, 0.1497, 0.1366]]}, "run_times": ["r²SCAN and HSE06 on the channel's crystal in our DFT code (8 atoms): 8 s on 16 vCPUs (Intel Xeon).", "melt, quench and vibrations of the glass with PET-MAD, 6 runs (107 atoms): 1,689 to 2,292 s each on 4 vCPUs (AMD EPYC).", "r²SCAN relaxation of the glass in our DFT code, 6 runs (107 atoms): 137 to 376 s each on 16 vCPUs (AMD EPYC).", "levels of the glass in our DFT code, once with HSE06 and twice with dielectric-dependent PBE0, 6 runs (107 atoms): 205 to 397 s each on 16 vCPUs (AMD EPYC, Intel Xeon).", "melt and quench of the insulator on the channel with PET-MAD, 10 runs (284 atoms): 713 to 10,045 s each on 16 vCPUs (AMD EPYC, Intel Xeon).", "r²SCAN relaxation of the stack in our DFT code, 10 runs (380 atoms): 140 to 341 s each on 16 vCPUs (AMD EPYC, Intel Xeon)."]}